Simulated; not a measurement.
{"formula": "LaAu4Sb", "space_group": "F-43m", "property": "plasma frequency and Fermi velocity", "method": {"name": "r²SCAN", "program": "The DFT code and BoltzTraP2 26.3.1", "known_error": "In our tests on 28 metals, its plasma frequencies missed the measured ones by 13% in the median and were mostly too high, most of all in the magnets Fe and FeSn, at 1.7 and 2.6 times the measured."}, "notes": ["BoltzTraP2 interpolated the bands from 364 irreducible k-points. The sums over the Fermi surface are at 300 K, without spin–orbit coupling. The plasma frequency is Drude's, unscreened. All electrons are taken to have one mean free path λ, which isn't calculated. Correlations that make electrons heavier are left out."], "caution": "Some of these results are doubtful; see the notes after them.", "values": {"plasma_frequency_eV": 1.38, "rms_fermi_velocity_1e5_m_per_s": 3.16, "resistivity_times_mean_free_path_1e-16_ohm_m2": 84.1}, "structure": {"cell": {"a": 8.052}, "sites": [["La", "4a", 0, 0, 0], ["Au", "16e", 0.6249, 0.6249, 0.6249], ["Sb", "4c", 0.25, 0.25, 0.25]], "relaxed_in": "r²SCAN", "starting_structure": "a calculated one from the Alexandria database"}, "ground_state": {"method": "r²SCAN", "program": "dft", "energy_above_hull_meV_per_atom": 107, "magnetic_order": "none"}, "notes_on_the_results": {"notes": ["On their own k-mesh, these sums have 0.16 states per eV and atom at the Fermi level.", "In this method it has few carriers, whose number rests on a slight overlap of the bands, so these figures are only rough."]}, "run_times": {"this_property": ["r²SCAN single point with band energies, 3 runs (6 atoms, 7×7×7 k-mesh): from 12 s (bands at 29 k-points) to 18 s (bands at 145 k-points) on 4 vCPUs (AMD EPYC), summing to 45 s.", "r²SCAN single point with band energies, 4 runs (6 atoms, 7×7×7 k-mesh): from 12 s to 15 s (both of those: bands at 320 k-points) on 16 vCPUs (AMD EPYC), summing to 53 s.", "BoltzTraP2, band interpolation and Boltzmann transport, 4 runs (6 atoms, 3 bands): from 4 s (29 irreducible k-points) to 7 s (364 irreducible k-points) on 4 vCPUs (AMD EPYC), summing to 21 s.", "Together these used 19 vCPU-minutes."]}}